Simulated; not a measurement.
{"formula": "LaPdAuIn", "space_group": "R3m", "property": "optical response and colour of a metal", "method": {"name": "r²SCAN", "program": "dft", "known_error": "In our tests on 21 metals, its reflectance near 633 nm missed the measured one by 4 percentage points in the median, but by 19 to 28 in copper, TiN and AuAl₂, and in an earlier test by 38 in VN."}, "notes": ["The spectrum is that of independent particles, without local fields or spin–orbit coupling. The free electrons' damping isn't calculated, but taken as 0.1 eV. The transitions between bands are smeared by 0.1 eV, and their lifetimes, which would smooth peaks and dips, are left out.", "A reflectance is a flat surface's at normal incidence, and the colour is that of its mirror reflection in daylight. They and ε are means over polarisations. The film is free-standing and has that mean ε, and the sunlight is AM1.5G. The sphere is far smaller than the wavelength, and a value for a range is a mean over photon energy. The dip is the lowest clear local minimum from 390 to 750 nm, and its place is only rough.", "r²SCAN puts the filled d bands of Au too high, so any transitions from them begin too low, in a true metal by some tenths of an eV. r²SCAN misplaces the f levels of La, so the transitions from or to them are unreliable.", "The lowest plasmon is taken as the first energy at which ε₁ rises through zero with an ε₂ under 2, or under 5 if that zero is sharp. The strongest peak of energy loss can lie far higher. Over 8 eV ε₁ often grazes zero, so the plasmon can be many eV wide, and another zero could have counted. Its energy hasn't been tested against measurement."], "values": {"unscreened_plasma_energy_of_free_electrons_eV": 5.04, "least_unscreened_plasma_energy_over_polarisations_eV": 3.68, "polarisation_of_plasmon_and_onset": "across c", "lowest_plasmon_eV": 11.25, "interband_onset_eV": null, "reflectance_percent": {"450 nm": 35, "550 nm": 43, "633 nm": 56, "650 nm": 59}, "permittivity_at_633_nm": {"ε1": -4.8, "ε2": 8.2}, "dip_in_reflectance": {"wavelength_nm": 460, "reflectance_percent": 34}, "interband_ε2": {"0.5 eV": 46, "0.75 eV": 46, "1 eV": 33, "1.25 eV": 21, "1.5 eV": 16, "2 eV": 7.8, "3 eV": 11, "5 eV": 6.9}, "plasmonic_quality_−ε1/ε2_at_633_nm": 0.59, "colour_CIELAB": {"L*": 72, "a*": 8, "b*": 10, "C*": 13}, "sunlight_absorbed_by_an_opaque_piece_percent": 40, "daylight_through_a_10_nm_film_percent": 47, "width_of_hyperbolic_range_eV": 0.0, "absorption_of_a_small_sphere_in_water_um2_per_um3": {"400 to 700 nm": 25, "700 to 1350 nm": 5.6}, "mean_interband_ε2_from_800_to_2500_nm": 32}, "structure": {"cell": {"a": 4.751, "c": 14.229}, "sites": [["La", "3a", 0, 0, 0], ["Pd", "3a", 0, 0, 0.2071], ["Au", "3a", 0, 0, 0.7791], ["In", "3a", 0, 0, 0.5183]], "relaxed_in": "r²SCAN", "starting_structure": "a calculated one from the Alexandria database"}, "ground_state": {"method": "r²SCAN", "program": "dft", "energy_above_hull_meV_per_atom": 44, "magnetic_order": "none"}, "notes_on_the_results": {"notes": ["The free electrons' plasma energy is 5.04 eV (5.6 across c and 3.7 along c). The plasmon is given for light polarised across c, where the crystal conducts best. That polarisation's ε₁ first rises through zero at 2.52 eV, but with an ε₂ of 6.8 that is too damped to count as a plasmon. The lowest zero that is sharp, or has little loss, is the plasmon at 11.25 eV.", "Up to 8 eV, the mean ε₂ of the transitions between bands has local peaks of 49 at 0.6 eV and 11 at 3.1 eV. For light polarised across c, the ε₂ of the transitions between bands is already over 1 at 0.3 eV, the lowest energy that is looked at, so no onset is given. A clear window, in which it stays under 1 just above the plasmon, is looked for only where the plasmon lies under 5 eV.", "At 633 nm, by axis, ε is −6.3 + 7.6i across c and −1.8 + 9.4i along c. Depending on the polarisation, it reflects 61% across c and 46% along c, a contrast of 15 points.", "Between 0.5 and 5 eV, a small sphere of it in water absorbs with its most prominent peak at 2.24 eV, where its cross-section for each volume is 30 μm² per μm³ and ε is −2.7 + 6.9i for the polarisation that absorbs most. By 5 eV that cross-section has risen further, to 65. The sphere's plasmon needs ε₁ near −3.5 and a small ε₂.", "From 5.27 eV to 5.71 eV, ε₁ is negative for one polarisation and positive for another, and that is the widest of several such stretches. But to count as hyperbolic it has to be larger in size than ε₂ in both, and no such range is 0.05 eV wide. Within that stretch it comes nearest at 5.62 eV, where ε is −0.81 + 7.5i across c and 0.78 + 7.0i along c."]}, "run_times": {"this_property": ["r²SCAN single point with independent-particle optics (4 atoms, 675 k-points, 75 bands, k·p interpolation between the k-points): 55 s on 4 vCPUs (AMD EPYC)."]}}